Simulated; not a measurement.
{"material": "Sm on 4H-SiC(0001)", "family": "contacts to silicon carbide", "design": {"semiconductor": "4H-SiC", "face": "(0001)", "contact": "Sm"}, "name": "Sm on 4H-SiC(0001)", "semiconductor": "4H-SiC", "semiconductor_face": "(0001)", "contact": "Sm", "contact_structure": "double hcp", "contact_space_group": "P6_3/mmc", "spin": "none, so any magnetic order is left out", "terminating_element": null, "segregated_element": null, "method": "Periodic cells of alternating semiconductor and contact, each with two interfaces and its own orientation of the contact, which takes the strain. The learned potential PET-MAD chose each cell's endings and arrangement. Our DFT code then relaxed all but the semiconductor's middle in r²SCAN (PAW, 480 eV). A barrier joins r²SCAN's Fermi level to the bulk's HSE06 band edges through the electrostatic potential in that middle, with spin–orbit coupling in the valence edge. It is the named face's, and the interface energy is the mean of that face's and the opposite one's. The interface energy is against the bulk semiconductor and the strained contact, whose strain energy is the learned potential's, at the chemical potentials given, and against the pure element for any added atoms. A relaxation has settled once its forces are under 0.12 eV/Å and the next step promises under 0.03 eV, or once they are under 0.35 eV/Å and two steps have gained under 0.03 eV.", "check_against_measurements": {"summary": "This method failed its comparison with measurements on such contacts. Against 8 published barriers of cleanly laid or reacted contacts on bare 6H-SiC, it was 0.39 eV off (root mean square), and 0.18 eV too high on average. Seven more, on oxygen-covered 3C-SiC, were 0.71 eV too low. Over all 15, the difference between two contacts was 0.51 eV off, which is worse than the 0.41 eV of predicting none, and had the right sign in only 12 of 23 pairs that differ by 0.2 eV or more. Most compounds, and interface energies, are unchecked. The calculated gaps are 0.11 to 0.14 eV under the measured ones in Hara's thesis (Kyoto University). So these values are this method's, and aren't known to be a real contact's.", "properties": {}}, "known_limit": "Where our DFT code holds a lanthanide's 4f shell in the core, it uses pslibrary's PAW files with an added f projector. That projector was set by agreement with VASP, so a repeat in VASP isn't wholly independent.", "notes": ["on this polar face the barrier is rough, as the potential's slope in the semiconductor's middle is followed in a straight line to the face", "the 4f electrons of Sm are held in the core, as for a trivalent atom", "every interface is clean and at 0 K; the search lets the outer 3 to 4 Å of each crystal mix, which for a reactive metal can take up most or all of the contact, as that may be only 11 Å thick", "the search is short and can miss the lowest arrangement, and the barriers have no image lowering or band bending", "the k-mesh is shifted to leave out the zone's centre, so states at a band's very edge aren't sampled; a negative barrier means that the Fermi level lies in the band, and its size is rough", "VASP supplied the band edges' small steps from the k-mesh to the true extrema, and the spin–orbit shift", "the learned potential was given Y in place of Sm", "the search could add or remove outer atoms, so the element that meets the contact needn't be the one that usually ends this face"], "caution": "Some of these results are doubtful; see the notes after them.", "electron_barrier_eV": 1.43, "hole_barrier_eV": 1.71, "hse06_band_gap_eV": 3.14, "interface_energy_J_per_m2": 0.54, "values_are": "means over the cells", "cells_without_a_result": 0, "barrier_standard_error_eV": 0.27, "barrier_standard_error_is": "from the 0.27 eV by which such a contact's cells usually scatter", "chemical_potentials_against_the_elements_eV": {"Si": -0.36, "C": -0.36, "Sm": 0.0}, "cells": [{"contact_face": "(0001)", "contact_strains_percent": [-2.8, -2.8], "area_angstrom2": 32.8, "formula": "C36Si38Sm15", "electron_barrier_eV": 1.43, "hole_barrier_eV": 1.71, "interface_energy_J_per_m2": 0.54, "rough_electron_barrier_at_the_opposite_face_eV": 1.91, "k_mesh": [6, 6, 1], "largest_force_eV_per_angstrom": 0.099, "relaxation_settled": true, "thickest_mixed_layer_angstrom": 4.7, "contact_atoms": 15, "contact_atoms_over_3.6_angstrom_from_the_semiconductors": 3, "structure_from_the_learned_potential": {"lattice_angstrom": [[6.152, 0.0, 0.0], [-3.076, 5.327, 0.0], [-3.39, 0.811, 37.824]], "species": ["Sm", "Sm", "Sm", "Sm", "Sm", "Sm", "C", "C", "C", "C", "Si", "Si", "Si", "Si", "C", "C", "C", "C", "Si", "Si", "Si", "Si", "C", "C", "C", "C", "Si", "Si", "Si", "Si", "C", "C", "C", "C", "Si", "Si", "Si", "Si", "C", "C", "C", "C", "Si", "Si", "Si", "Si", "C", "C", "C", "C", "Si", "Si", "Si", "Si", "C", "C", "C", "C", "Si", "Si", "Si", "Si", "C", "C", "C", "C", "Si", "Si", "Si", "Si", "C", "C", "C", "C", "Si", "Si", "Si", "Si", "Sm", "Sm", "Sm", "Si", "Sm", "Sm", "Sm", "Si", "Sm", "Sm", "Sm"], "cartesian_positions_angstrom": [[3.987, -0.016, -15.401], [1.029, 1.864, -15.4], [-2.021, 3.496, -15.394], [6.108, 0.014, -12.664], [3.045, 1.781, -12.483], [-0.024, 3.554, -12.209], [4.603, 2.653, -10.451], [1.544, 2.659, -10.45], [3.072, 0.008, -10.452], [-3.078, 5.326, -10.342], [1.553, 4.449, -9.786], [-1.561, 4.446, -9.787], [0.0, 1.754, -9.784], [3.074, 1.772, -9.734], [1.529, 4.434, -7.879], [-1.532, 4.433, -7.879], [-0.002, 1.782, -7.877], [3.074, 1.774, -7.856], [4.619, 0.882, -7.246], [1.531, 0.882, -7.246], [3.075, 3.557, -7.246], [-0.001, 3.55, -7.245], [0.0, 3.551, -5.349], [1.537, 0.886, -5.35], [3.076, 3.552, -5.351], [4.615, 0.887, -5.35], [1.537, 4.438, -4.727], [3.076, 1.775, -4.728], [-1.538, 4.438, -4.726], [-0.0, 1.776, -4.727], [1.538, 4.44, -2.836], [3.076, 1.776, -2.836], [-1.538, 4.44, -2.836], [0.0, 1.776, -2.836], [0.0, 0.0, -2.205], [-1.538, 2.664, -2.205], [3.076, 0.0, -2.205], [1.538, 2.664, -2.205], [0.0, 0.0, -0.312], [-1.538, 2.664, -0.312], [3.076, 0.0, -0.312], [1.538, 2.664, -0.312], [1.538, 4.44, 0.312], [3.076, 1.776, 0.312], [-1.538, 4.44, 0.312], [0.0, 1.776, 0.312], [1.538, 4.44, 2.199], [3.076, 1.776, 2.199], [-1.538, 4.44, 2.199], [0.0, 1.776, 2.199], [0.0, 3.552, 2.83], [1.538, 0.888, 2.83], [3.076, 3.552, 2.83], [4.614, 0.888, 2.83], [-0.004, 3.551, 4.732], [1.542, 0.891, 4.734], [3.076, 3.556, 4.724], [4.616, 0.888, 4.724], [1.536, 4.44, 5.346], [3.085, 1.783, 5.345], [-1.542, 4.441, 5.354], [-0.002, 1.773, 5.354], [3.101, 1.791, 7.232], [1.526, 4.434, 7.237], [-1.546, 4.444, 7.253], [-0.001, 1.766, 7.253], [3.068, 0.021, 7.846], [1.551, 2.648, 7.847], [3.054, 5.315, 7.88], [-1.518, 2.676, 7.902], [1.569, 2.615, 9.723], [3.045, 0.058, 9.723], [3.005, 5.288, 9.808], [-1.481, 2.697, 9.844], [1.407, 4.368, 10.324], [-1.543, 4.52, 10.416], [0.067, 1.731, 10.416], [3.122, 1.807, 10.487], [2.587, 5.044, 12.725], [-0.82, 3.078, 12.772], [2.349, 1.352, 13.52], [0.837, 4.106, 14.93], [5.076, 1.385, 15.904], [-2.037, 4.378, 15.875], [1.981, 2.078, 16.891], [0.545, 4.565, 17.35], [2.727, 4.415, 19.344], [2.774, 0.749, 19.745], [-0.379, 2.621, 19.362]]}, "structure_relaxed_in_r2scan": {"lattice_angstrom": [[6.152, 0.0, 0.0], [-3.076, 5.327, 0.0], [-3.327, 0.848, 38.131]], "species": ["Sm", "Sm", "Sm", "Sm", "Sm", "Sm", "C", "C", "C", "C", "Si", "Si", "Si", "Si", "C", "C", "C", "C", "Si", "Si", "Si", "Si", "C", "C", "C", "C", "Si", "Si", "Si", "Si", "C", "C", "C", "C", "Si", "Si", "Si", "Si", "C", "C", "C", "C", "Si", "Si", "Si", "Si", "C", "C", "C", "C", "Si", "Si", "Si", "Si", "C", "C", "C", "C", "Si", "Si", "Si", "Si", "C", "C", "C", "C", "Si", "Si", "Si", "Si", "C", "C", "C", "C", "Si", "Si", "Si", "Si", "Sm", "Sm", "Sm", "Si", "Sm", "Sm", "Sm", "Si", "Sm", "Sm", "Sm"], "cartesian_positions_angstrom": [[3.992, -0.025, -15.51], [1.033, 1.908, -15.523], [-1.967, 3.501, -15.565], [6.146, -0.019, -12.723], [3.08, 1.772, -12.576], [-0.001, 3.55, -12.207], [4.597, 2.657, -10.439], [1.551, 2.656, -10.438], [3.075, 0.016, -10.439], [-3.078, 5.329, -10.34], [1.558, 4.452, -9.778], [-1.562, 4.453, -9.778], [-0.002, 1.752, -9.779], [3.074, 1.776, -9.74], [1.53, 4.436, -7.872], [-1.532, 4.436, -7.872], [-0.001, 1.784, -7.873], [3.075, 1.776, -7.861], [4.616, 0.886, -7.246], [1.533, 0.886, -7.246], [3.075, 3.556, -7.246], [-0.001, 3.552, -7.242], [-0.001, 3.552, -5.344], [1.537, 0.888, -5.348], [3.075, 3.552, -5.348], [4.614, 0.888, -5.348], [1.537, 4.439, -4.726], [3.075, 1.776, -4.728], [-1.538, 4.439, -4.726], [-0.0, 1.777, -4.726], [1.538, 4.44, -2.836], [3.076, 1.776, -2.836], [-1.538, 4.44, -2.836], [0.0, 1.776, -2.836], [0.0, 0.0, -2.205], [-1.538, 2.664, -2.205], [3.076, 0.0, -2.205], [1.538, 2.664, -2.205], [0.0, 0.0, -0.312], [-1.538, 2.664, -0.312], [3.076, 0.0, -0.312], [1.538, 2.664, -0.312], [1.538, 4.44, 0.312], [3.076, 1.776, 0.312], [-1.538, 4.44, 0.312], [0.0, 1.776, 0.312], [1.538, 4.44, 2.199], [3.076, 1.776, 2.199], [-1.538, 4.44, 2.199], [0.0, 1.776, 2.199], [0.0, 3.552, 2.83], [1.538, 0.888, 2.83], [3.076, 3.552, 2.83], [4.614, 0.888, 2.83], [-0.007, 3.542, 4.728], [1.54, 0.883, 4.73], [3.073, 3.545, 4.722], [4.613, 0.878, 4.721], [1.532, 4.428, 5.343], [3.084, 1.771, 5.346], [-1.545, 4.433, 5.35], [-0.004, 1.763, 5.349], [3.097, 1.769, 7.234], [1.522, 4.413, 7.231], [-1.552, 4.431, 7.246], [-0.004, 1.75, 7.242], [3.066, -0.003, 7.857], [1.548, 2.626, 7.852], [3.044, 5.299, 7.871], [-1.522, 2.66, 7.888], [1.567, 2.579, 9.729], [3.046, 0.011, 9.739], [2.984, 5.267, 9.79], [-1.49, 2.674, 9.812], [1.412, 4.323, 10.364], [-1.575, 4.491, 10.376], [0.046, 1.71, 10.383], [3.136, 1.768, 10.513], [2.65, 5.144, 12.733], [-0.797, 3.153, 12.75], [2.415, 1.632, 13.618], [0.88, 4.203, 15.0], [5.046, 1.5, 16.1], [-1.998, 4.487, 15.898], [1.952, 2.192, 17.036], [0.491, 4.676, 17.478], [2.816, 4.523, 19.41], [2.762, 0.917, 19.953], [-0.366, 2.673, 19.514]]}}], "notes_on_the_results": {"notes": ["the chemical potentials given are in the middle of the range that the two crystals allow; the search could add or remove atoms at those, as if from a reservoir, and the interface energy includes what that gained; had the two crystals been their only source, with pure elements left over, the same cells would give about 0.7 J/m², or less if those elements reacted in turn", "in its cell the two crystals have mixed, so the interface isn't abrupt: the barrier there is that of the mixed layer found, and not of the contact's own crystal and face, and the interface energy includes the heat of that reaction, as far as this thin cell and short search let it go"]}, "run_times": ["structure search with the learned potential PET-MAD (89 atoms): 326 s on 16 vCPUs (Intel Xeon).", "r²SCAN relaxation in our DFT code (89 atoms): 122 s on 16 vCPUs (AMD EPYC).", "r²SCAN single point in our DFT code (89 atoms): 184 s on 16 vCPUs (AMD EPYC)."]}